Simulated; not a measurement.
{"formula": "IrAs2", "space_group": "P2_1/c", "property": "the gap and the moments in a hybrid functional", "method": {"name": "a hybrid functional, starting from the crystal as relaxed in r²SCAN", "program": "dft", "settings": {"hybrid": "r2SCAN0"}, "run_in": "r²SCAN0", "as_run": ["The DFT code calculated the crystal as relaxed in r²SCAN, with no atom moved, in r²SCAN0, which has 25% exact exchange at every range, with the rest of exchange and correlation from r²SCAN."], "in_general": "Bands and any moments are made self-consistent in the hybrid from the ground state's magnetic order, with atoms held and without spin–orbit coupling. The less a crystal screens, the more exact exchange it needs. In our tests against 125 nonmagnetic solids' measured gaps, HSE06 was mostly nearer where PBE0 gave under 5 eV, which averaged 0.5 too wide. PBE0 was nearer above. Beyond 6.5 eV both fell short. The DFT code gives the levels and the moments, and our own scripts find the band edges among them."}, "notes": ["The DFT code calculated the crystal as relaxed in r²SCAN, with no atom moved, in r²SCAN0, which has 25% exact exchange at every range, with the rest of exchange and correlation from r²SCAN."], "values": {"band_gap_by_r²SCAN0_in_eV": 1.99}, "structure": {"cell": {"a": 6.09, "b": 6.097, "c": 6.189, "beta": 112.89}, "sites": [["Ir", "4e", 0.2275, 0.0004, 0.2085], ["As", "4e", 0.1616, 0.1291, 0.8161], ["As", "4e", 0.3456, 0.6256, 0.1265]], "relaxed_in": "r²SCAN", "starting_structure": "a measured one from the Crystallography Open Database"}, "notes_on_the_results": {"notes": ["Band gap (r²SCAN0): 1.99 eV, indirect, from a point near k = (0.43, 0.49, −0.54) to Γ. The least direct gap is 2.31 eV, at the zone-boundary point k = (0.5, 0.5, −0.5). r²SCAN's own gap is 0.91 eV, from the zone-boundary point k = (0.5, 0, 0) to Γ, and its least direct gap is 1.20 eV. Here k is in the reciprocal axes of the conventional cell."]}, "run_times": {"this_calculation": ["r²SCAN0 single point (12 atoms, 72 k-points): 28 s on 16 vCPUs (AMD EPYC).", "r²SCAN0 single point with band energies (12 atoms, 72 k-points, bands at 8 k-points): 42 s on 16 vCPUs (AMD EPYC).", "Together these used 19 vCPU-minutes."]}}